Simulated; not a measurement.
{"formula": "Y2Pt2Al", "space_group": "Immm", "property": "plasma frequency and Fermi velocity", "method": {"name": "r²SCAN", "program": "The DFT code and BoltzTraP2 26.3.1", "known_error": "In our tests on 28 metals, its plasma frequencies missed the measured ones by 13% in the median and were mostly too high, most of all in the magnets Fe and FeSn, at 1.7 and 2.6 times the measured."}, "notes": ["BoltzTraP2 interpolated the bands from 331 irreducible k-points. The sums over the Fermi surface are at 300 K, without spin–orbit coupling. The plasma frequency is Drude's, unscreened. All electrons are taken to have one mean free path λ, which isn't calculated. Correlations that make electrons heavier are left out."], "structure": {"cell": {"a": 4.257, "b": 5.65, "c": 8.638}, "sites": [["Y", "4i", 0, 0, 0.3014], ["Pt", "4g", 0, 0.2582, 0], ["Al", "2b", 0, 0.5, 0.5]], "relaxed_in": "r²SCAN", "starting_structure": "a calculated one from the Alexandria database"}, "values": {"plasma_frequency_eV": 4.24, "rms_fermi_velocity_1e5_m_per_s": 5.07, "resistivity_times_mean_free_path_1e-16_ohm_m2": 15.6, "lowest_plasma_frequency_eV": 2.55, "highest_plasma_frequency_eV": 5.63, "resistivity_times_mean_free_path_along_best_axis_1e-16_ohm_m2": 10.4, "resistivity_times_mean_free_path_along_worst_axis_1e-16_ohm_m2": 35.3}, "ground_state": {"method": "r²SCAN", "program": "dft", "energy_above_hull_meV_per_atom": 62, "magnetic_order": "none"}, "notes_on_the_results": {"notes": ["The plasma frequency is 5.63 eV along a, 3.98 along c and 2.55 along b, with a root mean square of 4.24. On their own k-mesh, these sums have 0.56 states per eV and atom at the Fermi level.", "The resistivity times λ is 10.4 × 10⁻¹⁶ Ω m² along a, 14.7 along c and 35.3 along b, with a harmonic mean of 15.6."]}, "run_times": {"this_property": ["r²SCAN single point with band energies, 3 runs (5 atoms, 576 k-points): from 21 s (bands at 136 k-points) to 55 s (bands at 320 k-points) on 4 vCPUs (Intel Xeon), summing to 99 s.", "BoltzTraP2, band interpolation and Boltzmann transport, 2 runs (5 atoms): 6 s (4 bands, 136 irreducible k-points) and 6 s (5 bands, 331 irreducible k-points) on 4 vCPUs (AMD EPYC).", "Together these used 7.4 vCPU-minutes."]}}